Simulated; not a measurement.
{"formula": "PbAlO(BO3)", "space_group": "Pnma", "property": "relaxed structure and formation energy", "method": {"name": "r²SCAN", "program": "dft", "known_error": "On oxides and halides in our tests, it missed measured formation enthalpies by 0.07 eV per atom and volumes by 1% on average. Its competing phases and elements may have used one too. Put on one zero, their energies agreed within 0.13 meV per atom in nine of ten, but about one magnetic run in fifty ended in another state."}, "notes": ["A learned potential took the relaxation's first steps, and DFT finished it. No distortion of lower symmetry was looked for, except any that an order of spins or orbitals brings, so the crystal may be unstable against one.", "The values with spin–orbit coupling rest on a further run, with no atom moved. All the others leave it out. In our tests on four compounds of Pb, formation energies lay 0.12 eV per atom below measured enthalpies on average without the coupling, and 0.03 below with it.", "The hull is built from a list of measured and predicted phases of these elements, in the same method. Most of those were relaxed by a learned potential and then loosely by DFT, which in a few left the potential's cell as it was.", "Without spin–orbit coupling, which lowers free atoms of Tl, Pb, Bi and Po, the cohesive energy is too high.", "A label such as O1 counts that element's sites, in the structure's order.", "The formation energy is relative to fcc Pb, fcc Al, α-rhombohedral B and O₂ molecules.", "The gap in r²SCAN is typically 20 to 30% too narrow, by our tests.", "With spin–orbit coupling a gap in r²SCAN is usually too narrow, so it needn't be nearer the real one than the gap without."], "structure": {"cell": {"a": 7.026, "b": 5.747, "c": 8.044}, "sites": [["Pb", "4c", 0.0688, 0.25, 0.362], ["Al", "4a", 0, 0, 0], ["B", "4c", 0.271, 0.25, 0.7571], ["O", "4c", 0.1642, 0.25, 0.9005], ["O", "4c", 0.4022, 0.25, 0.3888], ["O", "8d", 0.1729, 0.5437, 0.1842]], "relaxed_in": "r²SCAN", "before_relaxation": {"source": "a measured one from the Crystallography Open Database", "space_group": "Pnma", "cell": {"a": 6.921, "b": 5.713, "c": 8.021}, "sites": [["Pb", "4c", 0.0623, 0.25, 0.3619], ["Al", "4a", 0, 0, 0], ["B", "4c", 0.2701, 0.25, 0.7585], ["O", "4c", 0.1669, 0.25, 0.9039], ["O", "4c", 0.4002, 0.25, 0.3885], ["O", "8d", 0.1722, 0.5436, 0.1844]]}}, "values": {"formation_energy_eV_per_atom": -2.533, "energy_above_hull_meV_per_atom": 0, "cohesive_energy_eV_per_atom": 5.96, "band_gap_eV": 3.43, "gap_is_direct": false, "least_direct_gap_eV": 3.54, "density_g_per_cm3": 6.32, "volume_Å3_per_atom": 11.6, "magnetic_order": "none", "formation_energy_with_spin_orbit_eV_per_atom": -2.493, "band_gap_with_spin_orbit_eV": 3.24, "least_direct_gap_with_spin_orbit_eV": 3.29, "dimensions_of_bonding": 3, "is_polar": false, "nearest_neighbours_Å": {"B–O": 1.38, "Al–O": 1.83, "Pb–O": 2.33}, "neighbours": {"Pb": "4 O (3 at 2.33 and 1 at 2.35 Å) [PbO₄, all to one side, with angles of 68, 75, 93 and 125°]", "Al": "6 O (2 at 1.83, 2 at 1.93 and 2 at 2.01 Å) [AlO₆ octahedron, angles 81 to 99°]", "B": "3 O at 1.38 Å", "O1": "1 B at 1.38 Å and 2 Al at 2.01 Å", "O2": "2 Al at 1.83 Å (104° apart) and 2 Pb at 2.33 and 2.35 Å", "O3": "1 B at 1.38 Å, 1 Al at 1.93 Å (B–O–Al 128°) and 1 Pb at 2.33 Å"}, "shortest_distances_of_other_pairs_Å": {"Al–Al": 2.87, "Pb–Al": 3.28, "Pb–Pb": 3.76}, "lowest_mixture_of_other_formulas": [{"formula": "Pb2B2O5", "space_group": "P1", "share_of_atoms": 0.643, "formation_energy_eV_per_atom": -2.056, "structure_is_from": "the Materials Project"}, {"formula": "Al2O3", "space_group": "R-3c", "share_of_atoms": 0.357, "formation_energy_eV_per_atom": -3.308, "structure_is_from": "the Materials Project"}], "energy_above_that_mixture_meV_per_atom": -29}, "measured": ["Measured at an unlisted temperature: a = 6.921 Å, b = 5.713 Å and c = 8.021 Å (Park et al., Solid State Sciences 5, 565, 2003; COD 1533961). The relaxed volume is 2.4% larger. In the measured cell, the relaxed fractional coordinates put every atom within 0.05 Å of its measured place.", "Measured: volume 11.33 Å³/atom (diffraction)."], "notes_on_the_results": {"notes": ["Through its 4 O, Pb shares edges with 2 Al, and corners with 2 Pb (Pb–O–Pb 115°), 2 Al and 2 B. Through its 6 O, Al shares edges with 2 Pb and 2 Al, and corners with 2 Pb and 4 B. Through its 3 O, B shares corners with 2 Pb and 4 Al.", "Another structure of this formula, a measured one (COD 1533962) in space group Pbcn, lies 1 meV per atom below the crystal, which counts as a tie, and has nearly the same volume.", "The relaxed crystal is itself among the listed phases, one from the Materials Project, and the Materials Project or the COD lists a sample in its space group.", "No moments survive from a start with parallel spins.", "The band gap is indirect, from Γ to a point near k = (0.04, 0.23, 0.29). The least direct gap lies at a point near k = (0, 0.13, 0). Here k is in the reciprocal axes of the conventional cell."]}, "run_times": {"relaxation_and_ground_state": ["r²SCAN single point, 3 runs (28 atoms): from 6 s (24 k-points) to 23 s (120 k-points) on 4 vCPUs, summing to 47 s.", "r²SCAN relaxation (28 atoms, 36 k-points, 6 steps): 18 s on 4 vCPUs (Intel Xeon 6975P-C).", "r²SCAN single point with band energies, 2 runs (28 atoms, 36 k-points): 14 s (bands at 7 k-points) and 18 s (bands at 56 k-points) on 4 vCPUs.", "r²SCAN single point with band energies, 2 runs (28 atoms, 36 k-points): 3 s (bands at 14 k-points) and 4 s (bands at 7 k-points) on 16 vCPUs (AMD EPYC).", "r²SCAN+SOC single point with band energies (28 atoms, 24 k-points, bands at 13 k-points): 29 s on 4 vCPUs (Intel Xeon 6975P-C).", "r²SCAN+SOC single point with band energies (28 atoms, 24 k-points, with a search for the band edges over many further k-points): 17 s on 16 vCPUs (AMD EPYC).", "Together these used 15 vCPU-minutes."]}}